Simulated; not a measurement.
{"formula": "Fe4Ni7Pt", "space_group": "P-1", "property": "Bader charges", "method": {"name": "r²SCAN, with Bader's analysis of the density", "program": "our DFT code", "known_error": "In our tests on over 100 crystals, our DFT code's and VASP's mean charges of an element differed by 0.01 e in the median, and by about 0.3 e at most, in perchlorates, where our DFT code's match a calculation with all the electrons."}, "notes": ["Sites are numbered by element in the order of the structure's list, and are given only where an element's atoms differ by 0.05 e or more.", "A Bader charge is not an oxidation state: in a salt it's usually smaller, and in an alloy it also counts how the atoms share the space.", "Our own script averages the atoms' charges, and gives any maximum of the density on a bond between two like atoms of a non-metal or metalloid to those atoms.", "Electrons between the atoms, as in an electride, count as an atom's unless the density has a maximum there.", "The values leave out spin–orbit coupling.", "The remaining notes are on the crystal's structure and ground state.", "r²SCAN puts the magnetic metals Cr, Fe and Co too low in energy beside many of their compounds, so one that has been made can seem unstable, most of all where that element is among its competing phases.", "r²SCAN can give a metal moments that are too large, or that the real one lacks, and can choose the wrong order."], "values": {"mean_charges_e": {"Fe": 0.41, "Ni": -0.12, "Pt": -0.81}, "charges_of_unlike_sites_e": {"Ni1": -0.05, "Ni2": -0.18, "Ni3": -0.19, "Ni4": -0.02}, "mean_basin_volumes_Å3": {"Fe": 10.6, "Ni": 11.2, "Pt": 16.8}}, "structure": {"cell": {"a": 4.414, "b": 5.048, "c": 6.635, "alpha": 100.66, "beta": 108.09, "gamma": 90.43}, "sites": [["Fe", "2i", 0.18, 0.9252, 0.6703], ["Fe", "2i", 0.3271, 0.334, 0.337], ["Ni", "1a", 0, 0, 0], ["Ni", "2i", 0.1688, 0.4156, 0.6581], ["Ni", "2i", 0.3302, 0.8383, 0.339], ["Ni", "2i", 0.5, 0.7543, 0.9963], ["Pt", "1c", 0, 0.5, 0]], "relaxed_in": "r²SCAN", "starting_structure": "a calculated one from the Alexandria database"}, "ground_state": {"method": "r²SCAN", "program": "our DFT code", "energy_above_hull_meV_per_atom": 75, "magnetic_order": "ferromagnetic"}, "run_times": {"this_property": ["Our DFT code, r²SCAN single point with Bader charges (12 atoms, 700 k-points, spin-polarised): 7.8 min on 16 vCPUs (Intel Xeon)."]}}